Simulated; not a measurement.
{"formula": "Pt2AgAu4", "space_group": "P1", "property": "plasma frequency and Fermi velocity", "method": {"name": "r²SCAN", "program": "The DFT code and BoltzTraP2 26.3.1", "known_error": "In our tests on 28 metals, its plasma frequencies missed the measured ones by 13% in the median and were mostly too high, most of all in the magnets Fe and FeSn, at 1.7 and 2.6 times the measured."}, "notes": ["BoltzTraP2 interpolated the bands from 10490 irreducible k-points. The sums over the Fermi surface are at 300 K, without spin–orbit coupling. The plasma frequency is Drude's, unscreened. All electrons are taken to have one mean free path λ, which isn't calculated. Correlations that make electrons heavier are left out."], "structure": {"cell": {"a": 4.976, "b": 6.419, "c": 7.594, "alpha": 85.23, "beta": 77.49, "gamma": 82.55}, "sites": [["Pt", "1a", 0, 0, 0], ["Pt", "1a", 0.1388, 0.7245, 0.724], ["Pt", "1a", 0.5709, 0.8551, 0.8617], ["Pt", "1a", 0.8586, 0.2822, 0.2863], ["Ag", "1a", 0.2834, 0.4318, 0.4327], ["Ag", "1a", 0.4299, 0.1415, 0.1448], ["Au", "1a", 0.0718, 0.8612, 0.3593], ["Au", "1a", 0.2171, 0.5745, 0.0751], ["Au", "1a", 0.3513, 0.2867, 0.7905], ["Au", "1a", 0.4968, 0.0012, 0.504], ["Au", "1a", 0.6483, 0.7121, 0.2174], ["Au", "1a", 0.7126, 0.5709, 0.5775], ["Au", "1a", 0.7887, 0.4273, 0.9346], ["Au", "1a", 0.9213, 0.1426, 0.6457]], "relaxed_in": "r²SCAN", "starting_structure": "a calculated one from the Alexandria database"}, "values": {"plasma_frequency_eV": 4.69, "rms_fermi_velocity_1e5_m_per_s": 6.52, "resistivity_times_mean_free_path_1e-16_ohm_m2": 15.9, "lowest_plasma_frequency_eV": 4.02, "highest_plasma_frequency_eV": 5.17, "resistivity_times_mean_free_path_along_best_axis_1e-16_ohm_m2": 13.7, "resistivity_times_mean_free_path_along_worst_axis_1e-16_ohm_m2": 20.4}, "ground_state": {"method": "r²SCAN", "program": "dft", "energy_above_hull_meV_per_atom": 30, "magnetic_order": "none"}, "notes_on_the_results": {"notes": ["The plasma frequency is 5.17 eV at 12° from [01−1], 4.82 at 16° from a and 4.02 at 16° from [1−1−1], with a root mean square of 4.69. On their own k-mesh, these sums have 0.33 states per eV and atom at the Fermi level.", "The resistivity times λ is 13.7 × 10⁻¹⁶ Ω m² at 7° from [01−1], 14.9 at 7° from a and 20.4 at 13° from [1−1−1], with a harmonic mean of 15.9."]}, "run_times": {"this_property": ["r²SCAN single point with band energies, 27 runs (14 atoms, 216 k-points): from 85 s (bands at 182 k-points) to 4.8 min (bands at 749 k-points) on 16 vCPUs (Intel Xeon), summing to 82 min.", "BoltzTraP2, band interpolation and Boltzmann transport, 3 runs (14 atoms, 7 bands): from 8 s (182 irreducible k-points) to 12 s (456 irreducible k-points) on 4 vCPUs (AMD EPYC), summing to 31 s.", "BoltzTraP2, band interpolation and Boltzmann transport, 2 runs (14 atoms, 7 bands): 36 s (3,642 irreducible k-points) and 4.6 min (10,490 irreducible k-points) on 32 vCPUs (Intel Xeon).", "Together these used 25 vCPU-hours."]}}